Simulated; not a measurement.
{"formula": "C9H14N4O3", "space_group": "Pc", "property": "effective masses", "method": {"name": "r²SCAN+rVV10 without spin–orbit coupling or phonons, as the bare bands' conductivity masses, averaged over each edge's carriers at 300 K", "program": "The DFT code and BoltzTraP2 26.3.1"}, "notes": ["A carrier's mass is the harmonic mean over directions.", "The distance to the next band is the least at one k-point, among the states within 0.1 eV of the edge.", "Values are capped at 50 mₑ. A heavier mass is only rough, and the interpolation's noise can make it far too light.", "Coordinates of k are in the reciprocal axes of the conventional cell.", "The remaining notes are on the crystal's structure and ground state.", "In a crystal of molecules, the gap in r²SCAN+rVV10 was typically 35 to 45% narrower than by G₀W₀ in our tests."], "structure": {"cell": {"a": 4.536, "b": 13.886, "c": 9.033, "beta": 116.66}, "sites": [["C", "2a", 0, 0.0027, 0], ["C", "2a", 0.0748, 0.366, 0.3294], ["C", "2a", 0.0851, 0.2022, 0.0573], ["C", "2a", 0.2274, 0.4429, 0.7306], ["C", "2a", 0.2666, 0.4597, 0.1726], ["C", "2a", 0.2933, 0.1268, 0.1806], ["C", "2a", 0.7804, 0.0732, 0.8682], ["C", "2a", 0.8745, 0.2172, 0.7508], ["C", "2a", 0.9587, 0.3829, 0.6737], ["H", "2a", 0.0402, 0.4401, 0.0621], ["H", "2a", 0.1542, 0.3086, 0.4217], ["H", "2a", 0.2145, 0.0158, 0.4795], ["H", "2a", 0.2282, 0.2671, 0.0717], ["H", "2a", 0.37, 0.1532, 0.3064], ["H", "2a", 0.4714, 0.4603, 0.1402], ["H", "2a", 0.5143, 0.1105, 0.164], ["H", "2a", 0.5521, 0.0865, 0.8785], ["H", "2a", 0.7167, 0.0446, 0.7456], ["H", "2a", 0.7153, 0.3881, 0.5713], ["H", "2a", 0.8617, 0.3417, 0.2168], ["H", "2a", 0.8641, 0.0631, 0.4945], ["H", "2a", 0.8716, 0.2192, 0.0785], ["H", "2a", 0.9995, 0.4289, 0.3773], ["O", "2a", 0.1083, 0.041, 0.1625], ["O", "2a", 0.3467, 0.3877, 0.2972], ["O", "2a", 0.6654, 0.1975, 0.6115], ["N", "2a", 0.0643, 0.304, 0.7713], ["N", "2a", 0.3863, 0.3136, 0.8826], ["N", "2a", 0.4828, 0.3971, 0.8574], ["N", "2a", 0.9569, 0.1642, 0.8881]], "relaxed_in": "r²SCAN+rVV10", "starting_structure": "a measured one from the Crystallography Open Database"}, "values": {"electron_mass_mₑ": 5.5, "electron_masses_by_direction_mₑ": {"along a": 2.2, "along b": 18, "normal to the ab plane": 23}, "electron_density_of_states_mass_mₑ": 5.1, "effective_density_of_conduction_states_at_300_K_per_cm3": 2.9e+20, "conduction_bottom_at": "zone-boundary point k = (0, 0.5, 0)", "distance_to_the_next_conduction_band_eV": 0.0, "hole_mass_mₑ": 4.5, "hole_masses_by_direction_mₑ": {"at 5° from a": 1.6, "at 5° from the normal to the ab plane": 25, "along b": "over 50"}, "hole_density_of_states_mass_mₑ": 8.3, "effective_density_of_valence_states_at_300_K_per_cm3": 6e+20, "valence_top_at": "near k = (0.47, 0.5, −0.67)", "distance_to_the_next_valence_band_eV": 0.0}, "ground_state": {"method": "r²SCAN+rVV10", "program": "dft", "energy_above_hull_meV_per_atom": 274, "magnetic_order": "none"}, "notes_on_the_results": {"notes": ["Holes, whose edge lies at a point near k = (0.47, 0.5, −0.67): 1.61 mₑ at 5° from a, 25.3 at 5° from the normal to the ab plane and 1100 along b, with a harmonic mean of 4.53. Their density-of-states mass, with all bands and valleys, is 8.32 mₑ. At the edge's own wavevector, the next band lies 0.05 eV lower. Among the states within 0.1 eV of the edge, that vertical distance falls to zero.", "The remaining notes are on the crystal's structure and ground state.", "Its volume ends 6% smaller than in the measured structure from which it began. The calculation leaves out thermal and zero-point expansion."], "on_the_method": {"known_error": "We have no test on crystals of molecules or on bands as narrow as its electrons' and holes', whose masses depend strongly on the functional, and whose real carriers often hop as small polarons."}}, "run_times": {"this_property": ["r²SCAN+rVV10 single point with band energies, 6 runs (60 atoms, 20 k-points): from 9 s (bands at 1 k-point) to 89 s (bands at 320 k-points) on 16 vCPUs (AMD EPYC), summing to 5.1 min.", "BoltzTraP2, band interpolation and Boltzmann transport (60 atoms, 6 bands, 356 irreducible k-points): 6 s on 4 vCPUs (AMD EPYC).", "Together these used 81 vCPU-minutes."]}}